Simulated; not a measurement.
{"material": "amorphous Y₀.₆Zr₀.₄O₁.₇ on InGaP₂", "family": "amorphous insulators on silicon, germanium and other cubic channels", "design": {"channel": "InGaP2", "host": "Y", "guest": "Zr", "share": 0.4, "nitrogen": 0}, "what": "one periodic stack of partly crystallised Y₀.₆Zr₀.₄O₁.₇ and InGaP₂(001), with two interfaces", "formula": "Ga24In24Y28Zr19O92P40", "method": "A stack is periodic, with two abrupt interfaces on InGaP₂(001), and has no native oxide, interlayer, hydrogen or fixed charge. Both of the channel's faces end in Ga and In. The insulator has just enough extra anions to take the electrons of the faces' cut bonds. The channel is an unstrained, ordered cell of eight atoms, and not a random alloy. The insulator was melted and quenched between the faces by the learned potential PET-MAD, with every mass set to 25 u, under restraints that keep the channel whole, its back bonds free of anions, the anions apart and the film unpolarised. Then r²SCAN relaxed it for up to about eight steps at one k-point, with the channel's inner planes held, and lined up the two sides by the potentials at their atoms. The insulator's edges are medians over 6 cells of the glass alone, which PET-MAD quenched and r²SCAN relaxed. They are from PBE0 with 1/ε∞ of exact exchange, in one snapshot of PET-MAD's zero-point and 300 K vibrations. The channel's edges are HSE06's at r²SCAN's lattice, with the valence edge raised as spin–orbit coupling raises r²SCAN's. The code is our DFT code, but for the channel's lattice and spin–orbit shift and the glass's ε∞, which are VASP's.", "check_against_measurements": {"summary": "This method failed its check, against internal photoemission from one group on 12 channels and photoemission from seven groups on silicon. Between channels, a change in the insulator's conduction edge over the channel's valence edge was 0.68 eV off (root mean square), where 0.5 was allowed and predicting no change gives 0.70. A change of insulator was 0.69 eV off for electrons, against 0.64, and 0.87 for holes, against 0.92. Without silica, both were about twice as far off as predicting no change. Against internal photoemission, the conduction edges of insulators other than silica lay 0.5 eV too low on silicon, on average, and 0.5 eV too high on germanium. Barriers for holes were 0.7 eV too high on average, and Al₂O₃'s and HfO₂'s on silicon 0.9 to 2.3 eV too high. Nine of the alloy channels weren't compared, SiGe among them. The channel's gap, which the barrier for electrons subtracts, is unchecked, as are the density, the permittivity and the bonds.", "properties": {}}, "caveats": ["The potential feels no long-range field, and it sets where the ions near the interface end up, and so the interface's dipole. Melting eight pairs again in r²SCAN moved their mean barriers by up to 0.7 eV, and the standard errors leave that out.", "A stack has a gap if r²SCAN gives it over 0.3 eV at its one k-point. The others are averaged in, and the mean is unsound if they are the majority.", "By our own rule, a cell is partly crystallised if its cations' strongest Bragg peak is over half a perfect crystal's. Glassy ones have 0.15 to 0.4 of it, and some lie between.", "The hybrid's gaps of these glasses can miss those of real films by about 2 eV either way. Silica's is 9.9 eV against a measured 8.9 (Afanas'ev and Stesmans, 2000)."], "this_stack": {"electron_barrier_ev": 1.586, "hole_barrier_ev": 2.503, "r2scan_gap_at_one_k_point_ev": 2.057}, "mean_of_all_stacks": {"electron_barrier_ev": 1.695, "hole_barrier_ev": 2.395, "percent_with_a_gap": 100.0}, "partly_crystallised": true, "strongest_bragg_peak_of_the_cations": 0.589, "mean_atom_of_the_channel_faces": {"bonds_to_insulator_anions": 2.188, "bonds_to_insulator_cations": 0.0, "bonds_along_the_face": 0.0, "share_with_under_four_bonds": 0.0}, "largest_force_left_ev_angstrom": 0.146, "quench_ps": 13.8, "structure_from_learned_potential": {"lattice_angstrom": [[11.355, 0.0, 0.0], [0.0, 11.355, 0.0], [0.0, 0.0, 31.244]], "sites_fractional": [["Ga", 0.0358, 0.0177, 0.4738], ["In", 0.2867, 0.2892, 0.4589], ["Ga", 0.0151, 0.511, 0.4536], ["In", 0.2366, 0.7319, 0.4656], ["Ga", 0.5136, 0.9914, 0.4526], ["In", 0.8016, 0.2848, 0.4505], ["Ga", 0.5373, 0.5087, 0.4482], ["In", 0.7423, 0.7405, 0.4469], ["P", 0.1301, 0.3815, 0.41], ["P", 0.4005, 0.1381, 0.4134], ["P", 0.1204, 0.8764, 0.4163], ["P", 0.3909, 0.631, 0.4129], ["P", 0.638, 0.3756, 0.4045], ["P", 0.9097, 0.1253, 0.4131], ["P", 0.6178, 0.8757, 0.4045], ["P", 0.8949, 0.6283, 0.4074], ["Ga", 0.0087, 0.2537, 0.3642], ["In", 0.2542, 0.0043, 0.3682], ["Ga", 0.009, 0.7589, 0.3648], ["In", 0.2597, 0.5097, 0.3637], ["Ga", 0.5079, 0.2551, 0.3633], ["In", 0.7613, 0.0118, 0.365], ["Ga", 0.497, 0.7503, 0.3629], ["In", 0.7601, 0.5097, 0.3603], ["P", 0.1144, 0.125, 0.318], ["P", 0.3856, 0.375, 0.318], ["P", 0.1144, 0.625, 0.318], ["P", 0.3856, 0.875, 0.318], ["P", 0.6144, 0.125, 0.318], ["P", 0.8856, 0.375, 0.318], ["P", 0.6144, 0.625, 0.318], ["P", 0.8856, 0.875, 0.318], ["Ga", 0.0, 0.0, 0.2726], ["In", 0.25, 0.25, 0.2726], ["Ga", 0.0, 0.5, 0.2726], ["In", 0.25, 0.75, 0.2726], ["Ga", 0.5, 0.0, 0.2726], ["In", 0.75, 0.25, 0.2726], ["Ga", 0.5, 0.5, 0.2726], ["In", 0.75, 0.75, 0.2726], ["P", 0.1144, 0.375, 0.2271], ["P", 0.3856, 0.125, 0.2271], ["P", 0.1144, 0.875, 0.2271], ["P", 0.3856, 0.625, 0.2271], ["P", 0.6144, 0.375, 0.2271], ["P", 0.8856, 0.125, 0.2271], ["P", 0.6144, 0.875, 0.2271], ["P", 0.8856, 0.625, 0.2271], ["Ga", 0.0, 0.25, 0.1817], ["In", 0.25, 0.0, 0.1817], ["Ga", 0.0, 0.75, 0.1817], ["In", 0.25, 0.5, 0.1817], ["Ga", 0.5, 0.25, 0.1817], ["In", 0.75, 0.0, 0.1817], ["Ga", 0.5, 0.75, 0.1817], ["In", 0.75, 0.5, 0.1817], ["P", 0.1144, 0.125, 0.1363], ["P", 0.3856, 0.375, 0.1363], ["P", 0.1144, 0.625, 0.1363], ["P", 0.3856, 0.875, 0.1363], ["P", 0.6144, 0.125, 0.1363], ["P", 0.8856, 0.375, 0.1363], ["P", 0.6144, 0.625, 0.1363], ["P", 0.8856, 0.875, 0.1363], ["Ga", 0.0031, 0.9987, 0.0907], ["In", 0.2498, 0.2502, 0.0877], ["Ga", 0.0024, 0.4965, 0.0873], ["In", 0.2481, 0.7497, 0.0892], ["Ga", 0.5005, 0.002, 0.0912], ["In", 0.7535, 0.2478, 0.0907], ["Ga", 0.4999, 0.4969, 0.0924], ["In", 0.7482, 0.7505, 0.0901], ["P", 0.1179, 0.3692, 0.0353], ["P", 0.3929, 0.1253, 0.0417], ["P", 0.1217, 0.8831, 0.0423], ["P", 0.3801, 0.6109, 0.0468], ["P", 0.6156, 0.3748, 0.047], ["P", 0.8828, 0.1153, 0.047], ["P", 0.6057, 0.8745, 0.0456], ["P", 0.8823, 0.6234, 0.0412], ["Ga", 0.0011, 0.2186, 0.9964], ["In", 0.2841, 0.9812, 0.9935], ["Ga", 0.9931, 0.7637, 0.0001], ["In", 0.2828, 0.476, 0.9916], ["Ga", 0.506, 0.2577, 0.9974], ["In", 0.754, 0.9816, 0.9987], ["Ga", 0.4838, 0.7431, 0.003], ["In", 0.7139, 0.5238, 0.0004], ["O", 0.3407, 0.8014, 0.9757], ["O", 0.6789, 0.1315, 0.5727], ["Y", 0.9674, 0.4933, 0.9286], ["O", 0.1404, 0.1228, 0.8604], ["Zr", 0.9824, 0.0248, 0.6907], ["Y", 0.75, 0.2039, 0.6379], ["O", 0.1473, 0.1695, 0.5848], ["O", 0.7136, 0.1099, 0.7916], ["O", 0.8777, 0.9044, 0.5794], ["O", 0.8707, 0.3387, 0.6726], ["Y", 0.3631, 0.4973, 0.5335], ["Y", 0.0859, 0.7608, 0.6736], ["Y", 0.6941, 0.7046, 0.7593], ["O", 0.1833, 0.3795, 0.8162], ["O", 0.5985, 0.6262, 0.8849], ["Y", 0.7117, 0.7671, 0.9191], ["O", 0.1134, 0.8817, 0.9098], ["Zr", 0.6372, 0.2504, 0.8187], ["Zr", 0.9642, 0.5753, 0.7442], ["Y", 0.2601, 0.0298, 0.6973], ["O", 0.4373, 0.8257, 0.6306], ["Zr", 0.7633, 0.9692, 0.8332], ["O", 0.8586, 0.6346, 0.8939], ["Y", 0.3245, 0.2577, 0.6058], ["Y", 0.8548, 0.2761, 0.7419], ["Y", 0.4295, 0.4863, 0.7854], ["O", 0.0733, 0.0981, 0.9642], ["Zr", 0.3985, 0.0031, 0.7912], ["O", 0.5842, 0.6021, 0.8016], ["O", 0.088, 0.7642, 0.5961], ["O", 0.8552, 0.0886, 0.7255], ["O", 0.4713, 0.3438, 0.5706], ["Zr", 0.7817, 0.2584, 0.9176], ["Y", 0.4764, 0.2425, 0.7119], ["O", 0.9193, 0.318, 0.9592], ["O", 0.407, 0.1147, 0.5519], ["O", 0.8184, 0.0975, 0.9506], ["O", 0.4869, 0.0598, 0.7393], ["Y", 0.8165, 0.4284, 0.5465], ["O", 0.4432, 0.3621, 0.6562], ["O", 0.1656, 0.1245, 0.4864], ["O", 0.9195, 0.1553, 0.8836], ["O", 0.7951, 0.832, 0.5027], ["Zr", 0.1652, 0.2969, 0.7557], ["O", 0.3324, 0.6249, 0.8225], ["O", 0.7571, 0.361, 0.795], ["Zr", 0.3167, 0.4994, 0.672], ["Zr", 0.4874, 0.7344, 0.8478], ["Y", 0.8164, 0.5337, 0.6558], ["O", 0.4228, 0.3738, 0.9685], ["O", 0.8454, 0.6143, 0.5469], ["O", 0.0761, 0.6644, 0.9623], ["O", 0.8885, 0.8659, 0.9716], ["O", 0.3895, 0.1186, 0.6517], ["Zr", 0.5345, 0.4749, 0.6123], ["Y", 0.5574, 0.2257, 0.5248], ["O", 0.79, 0.571, 0.7221], ["Y", 0.2658, 0.9903, 0.882], ["O", 0.7248, 0.4376, 0.9416], ["Zr", 0.7606, 0.0004, 0.5339], ["O", 0.2791, 0.9276, 0.5761], ["O", 0.5919, 0.1988, 0.9498], ["O", 0.9842, 0.598, 0.6778], ["O", 0.6692, 0.0029, 0.6515], ["Y", 0.4967, 0.994, 0.6063], ["O", 0.205, 0.3736, 0.6476], ["O", 0.6265, 0.0526, 0.4909], ["O", 0.6341, 0.616, 0.4782], ["O", 0.9226, 0.0832, 0.5153], ["O", 0.6618, 0.2167, 0.7005], ["Zr", 0.0443, 0.2719, 0.8567], ["O", 0.0943, 0.9465, 0.7326], ["O", 0.0199, 0.4099, 0.7441], ["O", 0.6083, 0.8044, 0.707], ["O", 0.1312, 0.6472, 0.8738], ["O", 0.0949, 0.6917, 0.7471], ["O", 0.7331, 0.6926, 0.6215], ["O", 0.3775, 0.6188, 0.7333], ["O", 0.3006, 0.6792, 0.5248], ["O", 0.901, 0.8655, 0.6732], ["Y", 0.0813, 0.0319, 0.7949], ["O", 0.6229, 0.8605, 0.8623], ["O", 0.301, 0.5624, 0.9289], ["Y", 0.0646, 0.9838, 0.5892], ["O", 0.4418, 0.0578, 0.8499], ["O", 0.3885, 0.9242, 0.4829], ["O", 0.5414, 0.5743, 0.5598], ["O", 0.3547, 0.7989, 0.8857], ["O", 0.119, 0.3972, 0.8986], ["O", 0.9387, 0.9267, 0.8182], ["O", 0.0768, 0.6327, 0.4862], ["Y", 0.9697, 0.7544, 0.8547], ["O", 0.2412, 0.9262, 0.8119], ["Zr", 0.5476, 0.0527, 0.913], ["O", 0.6484, 0.3529, 0.8727], ["O", 0.9553, 0.3412, 0.5792], ["Zr", 0.284, 0.0113, 0.5221], ["O", 0.6271, 0.9313, 0.9469], ["O", 0.3328, 0.8643, 0.7197], ["O", 0.8913, 0.3824, 0.8751], ["Zr", 0.2428, 0.4964, 0.8656], ["O", 0.4483, 0.3953, 0.4796], ["O", 0.3397, 0.5254, 0.6025], ["Y", 0.6724, 0.008, 0.727], ["O", 0.3084, 0.3852, 0.731], ["O", 0.2562, 0.6715, 0.6622], ["O", 0.7129, 0.3161, 0.5061], ["O", 0.0933, 0.1837, 0.7028], ["O", 0.2626, 0.134, 0.7627], ["O", 0.0155, 0.2203, 0.7928], ["O", 0.9314, 0.1092, 0.6337], ["Y", 0.0382, 0.2832, 0.6403], ["Y", 0.5264, 0.4608, 0.915], ["Y", 0.0627, 0.2598, 0.5287], ["Zr", 0.4495, 0.7481, 0.6884], ["Zr", 0.9606, 0.0123, 0.9238], ["O", 0.6792, 0.1205, 0.8732], ["O", 0.603, 0.6601, 0.9731], ["O", 0.2308, 0.3524, 0.5203], ["Zr", 0.7678, 0.8622, 0.6296], ["O", 0.407, 0.4344, 0.8603], ["O", 0.8736, 0.6368, 0.8014], ["O", 0.8483, 0.8892, 0.8888], ["O", 0.938, 0.3926, 0.4859], ["O", 0.4957, 0.584, 0.6626], ["Y", 0.2852, 0.7348, 0.5932], ["O", 0.3756, 0.0405, 0.9366], ["O", 0.7056, 0.4107, 0.6107], ["O", 0.6459, 0.8887, 0.572], ["O", 0.4567, 0.8342, 0.7948], ["O", 0.1307, 0.956, 0.6524], ["O", 0.101, 0.9149, 0.5175], ["Y", 0.9826, 0.7451, 0.5364], ["Y", 0.6736, 0.7034, 0.5469], ["Y", 0.2665, 0.7491, 0.7721], ["O", 0.7254, 0.8817, 0.78], ["Zr", 0.2207, 0.7297, 0.9267], ["Y", 0.7574, 0.5132, 0.8465], ["O", 0.5089, 0.3053, 0.7797]]}, "structure_after_r2scan": {"lattice_angstrom": [[11.355, 0.0, 0.0], [0.0, 11.355, 0.0], [0.0, 0.0, 31.244]], "sites_fractional": [["Ga", 0.0221, 0.0229, 0.4741], ["In", 0.2744, 0.287, 0.4603], ["Ga", 0.0055, 0.5123, 0.4545], ["In", 0.2294, 0.7331, 0.4661], ["Ga", 0.5029, 0.9925, 0.4533], ["In", 0.7928, 0.2856, 0.4521], ["Ga", 0.529, 0.507, 0.4495], ["In", 0.7346, 0.7395, 0.4478], ["P", 0.123, 0.3825, 0.4107], ["P", 0.3934, 0.1395, 0.4136], ["P", 0.1141, 0.8763, 0.4167], ["P", 0.3857, 0.6316, 0.4137], ["P", 0.6316, 0.375, 0.4053], ["P", 0.9034, 0.1267, 0.4143], ["P", 0.6105, 0.876, 0.4053], ["P", 0.8888, 0.6298, 0.4076], ["Ga", 0.0062, 0.2525, 0.3647], ["In", 0.2511, 0.0017, 0.3687], ["Ga", 0.0076, 0.758, 0.3649], ["In", 0.2571, 0.5074, 0.3643], ["Ga", 0.505, 0.2533, 0.3634], ["In", 0.758, 0.0083, 0.3657], ["Ga", 0.4945, 0.7482, 0.3631], ["In", 0.7567, 0.5067, 0.3609], ["P", 0.1144, 0.125, 0.318], ["P", 0.3856, 0.375, 0.318], ["P", 0.1144, 0.625, 0.318], ["P", 0.3856, 0.875, 0.318], ["P", 0.6144, 0.125, 0.318], ["P", 0.8856, 0.375, 0.318], ["P", 0.6144, 0.625, 0.318], ["P", 0.8856, 0.875, 0.318], ["Ga", 0.0, 0.0, 0.2726], ["In", 0.25, 0.25, 0.2726], ["Ga", 0.0, 0.5, 0.2726], ["In", 0.25, 0.75, 0.2726], ["Ga", 0.5, 0.0, 0.2726], ["In", 0.75, 0.25, 0.2726], ["Ga", 0.5, 0.5, 0.2726], ["In", 0.75, 0.75, 0.2726], ["P", 0.1144, 0.375, 0.2271], ["P", 0.3856, 0.125, 0.2271], ["P", 0.1144, 0.875, 0.2271], ["P", 0.3856, 0.625, 0.2271], ["P", 0.6144, 0.375, 0.2271], ["P", 0.8856, 0.125, 0.2271], ["P", 0.6144, 0.875, 0.2271], ["P", 0.8856, 0.625, 0.2271], ["Ga", 0.0, 0.25, 0.1817], ["In", 0.25, 0.0, 0.1817], ["Ga", 0.0, 0.75, 0.1817], ["In", 0.25, 0.5, 0.1817], ["Ga", 0.5, 0.25, 0.1817], ["In", 0.75, 0.0, 0.1817], ["Ga", 0.5, 0.75, 0.1817], ["In", 0.75, 0.5, 0.1817], ["P", 0.1144, 0.125, 0.1363], ["P", 0.3856, 0.375, 0.1363], ["P", 0.1144, 0.625, 0.1363], ["P", 0.3856, 0.875, 0.1363], ["P", 0.6144, 0.125, 0.1363], ["P", 0.8856, 0.375, 0.1363], ["P", 0.6144, 0.625, 0.1363], ["P", 0.8856, 0.875, 0.1363], ["Ga", 0.0013, 0.0008, 0.0898], ["In", 0.2483, 0.2498, 0.0871], ["Ga", 0.0015, 0.4947, 0.0874], ["In", 0.2442, 0.7521, 0.0889], ["Ga", 0.5004, 0.0017, 0.0914], ["In", 0.7528, 0.2478, 0.0907], ["Ga", 0.4988, 0.4968, 0.0924], ["In", 0.7465, 0.7511, 0.09], ["P", 0.1119, 0.3661, 0.035], ["P", 0.391, 0.122, 0.0417], ["P", 0.1144, 0.8821, 0.0406], ["P", 0.375, 0.6085, 0.0476], ["P", 0.6104, 0.371, 0.0474], ["P", 0.879, 0.1155, 0.0454], ["P", 0.6027, 0.874, 0.0459], ["P", 0.8768, 0.6175, 0.0433], ["Ga", 0.988, 0.2223, 0.9929], ["In", 0.2858, 0.9729, 0.9945], ["Ga", 0.9787, 0.759, 0.001], ["In", 0.277, 0.4726, 0.9926], ["Ga", 0.5018, 0.2544, 0.9965], ["In", 0.7513, 0.9807, 0.9969], ["Ga", 0.4792, 0.7404, 0.0044], ["In", 0.7081, 0.5213, 0.0011], ["O", 0.3344, 0.7941, 0.976], ["O", 0.6604, 0.1307, 0.5742], ["Y", 0.971, 0.5013, 0.9247], ["O", 0.0935, 0.105, 0.8666], ["Zr", 0.9649, 0.0246, 0.6886], ["Y", 0.7339, 0.2043, 0.6392], ["O", 0.1301, 0.1746, 0.5867], ["O", 0.7153, 0.1213, 0.7911], ["O", 0.8605, 0.9068, 0.5806], ["O", 0.8532, 0.3388, 0.6738], ["Y", 0.3496, 0.4988, 0.5341], ["Y", 0.0661, 0.7602, 0.6738], ["Y", 0.6787, 0.7085, 0.7608], ["O", 0.1661, 0.3724, 0.8169], ["O", 0.5861, 0.6295, 0.8862], ["Y", 0.7029, 0.7691, 0.9229], ["O", 0.0944, 0.8713, 0.9065], ["Zr", 0.626, 0.2547, 0.8185], ["Zr", 0.9462, 0.5754, 0.7453], ["Y", 0.2412, 0.0295, 0.696], ["O", 0.4197, 0.8315, 0.6322], ["Zr", 0.7463, 0.9777, 0.8343], ["O", 0.8457, 0.6404, 0.8957], ["Y", 0.3081, 0.261, 0.6067], ["Y", 0.8379, 0.274, 0.7434], ["Y", 0.4167, 0.4893, 0.7858], ["O", 0.0557, 0.1037, 0.9594], ["Zr", 0.3768, 0.9975, 0.7897], ["O", 0.5676, 0.609, 0.8032], ["O", 0.0722, 0.765, 0.5958], ["O", 0.838, 0.0894, 0.7226], ["O", 0.4559, 0.3458, 0.5718], ["Zr", 0.7568, 0.2579, 0.9211], ["Y", 0.459, 0.2442, 0.7131], ["O", 0.9042, 0.3242, 0.957], ["O", 0.391, 0.1171, 0.5518], ["O", 0.812, 0.0975, 0.9481], ["O", 0.4757, 0.0644, 0.7426], ["Y", 0.8018, 0.4313, 0.5475], ["O", 0.428, 0.3658, 0.6574], ["O", 0.1536, 0.128, 0.4874], ["O", 0.8832, 0.1725, 0.8785], ["O", 0.7824, 0.8348, 0.5035], ["Zr", 0.1486, 0.2956, 0.7551], ["O", 0.3072, 0.6175, 0.8227], ["O", 0.7434, 0.3684, 0.7947], ["Zr", 0.3027, 0.5022, 0.673], ["Zr", 0.475, 0.7385, 0.85], ["Y", 0.7979, 0.5337, 0.6572], ["O", 0.4166, 0.3716, 0.9691], ["O", 0.8316, 0.6169, 0.5467], ["O", 0.0678, 0.6609, 0.9646], ["O", 0.8613, 0.8418, 0.973], ["O", 0.3732, 0.1214, 0.6525], ["Zr", 0.5195, 0.4775, 0.613], ["Y", 0.5421, 0.2289, 0.5253], ["O", 0.7715, 0.574, 0.7232], ["Y", 0.2449, 0.9846, 0.8814], ["O", 0.7004, 0.4305, 0.9436], ["Zr", 0.7462, 0.0023, 0.5351], ["O", 0.2636, 0.9293, 0.5759], ["O", 0.5841, 0.1921, 0.9488], ["O", 0.9659, 0.5969, 0.6787], ["O", 0.6516, 0.0033, 0.6523], ["Y", 0.4815, 0.998, 0.6062], ["O", 0.1895, 0.3772, 0.6491], ["O", 0.613, 0.0537, 0.4922], ["O", 0.627, 0.614, 0.4791], ["O", 0.9097, 0.0867, 0.5174], ["O", 0.6433, 0.2172, 0.7011], ["Zr", 0.0226, 0.2782, 0.8554], ["O", 0.0744, 0.9435, 0.7308], ["O", 0.0038, 0.4099, 0.745], ["O", 0.593, 0.8071, 0.7078], ["O", 0.1071, 0.6294, 0.8787], ["O", 0.0774, 0.6906, 0.7472], ["O", 0.7161, 0.6915, 0.6217], ["O", 0.3622, 0.6202, 0.7334], ["O", 0.2896, 0.6821, 0.5259], ["O", 0.8823, 0.8653, 0.673], ["Y", 0.0615, 0.0289, 0.7929], ["O", 0.5956, 0.8709, 0.8677], ["O", 0.2905, 0.5577, 0.9294], ["Y", 0.0469, 0.9879, 0.5881], ["O", 0.415, 0.0496, 0.8487], ["O", 0.3763, 0.9247, 0.483], ["O", 0.5279, 0.5748, 0.56], ["O", 0.334, 0.7944, 0.8854], ["O", 0.1137, 0.3827, 0.8996], ["O", 0.9202, 0.9304, 0.8192], ["O", 0.0678, 0.6334, 0.4872], ["Y", 0.9572, 0.7609, 0.8581], ["O", 0.2167, 0.922, 0.812], ["Zr", 0.5313, 0.0376, 0.9108], ["O", 0.6412, 0.3543, 0.8727], ["O", 0.9434, 0.3497, 0.58], ["Zr", 0.2708, 0.0114, 0.5217], ["O", 0.614, 0.9313, 0.9498], ["O", 0.3197, 0.8704, 0.7227], ["O", 0.8941, 0.403, 0.8701], ["Zr", 0.2313, 0.4877, 0.8656], ["O", 0.4391, 0.3946, 0.4812], ["O", 0.325, 0.5274, 0.6033], ["Y", 0.6564, 0.0116, 0.7273], ["O", 0.2929, 0.3854, 0.7322], ["O", 0.2403, 0.676, 0.6632], ["O", 0.7023, 0.3132, 0.5078], ["O", 0.0788, 0.1827, 0.7021], ["O", 0.2438, 0.1301, 0.7626], ["O", 0.0014, 0.2169, 0.792], ["O", 0.9163, 0.1128, 0.6326], ["Y", 0.0218, 0.2878, 0.641], ["Y", 0.5146, 0.4624, 0.9153], ["Y", 0.0487, 0.2639, 0.5299], ["Zr", 0.4334, 0.7519, 0.6892], ["Zr", 0.9564, 0.0322, 0.9136], ["O", 0.6516, 0.1177, 0.8708], ["O", 0.5979, 0.6584, 0.9748], ["O", 0.2186, 0.3529, 0.5215], ["Zr", 0.7478, 0.8618, 0.6299], ["O", 0.3968, 0.4316, 0.8599], ["O", 0.8571, 0.6429, 0.8019], ["O", 0.8313, 0.8973, 0.8894], ["O", 0.9265, 0.3947, 0.4868], ["O", 0.4805, 0.589, 0.6627], ["Y", 0.2688, 0.7378, 0.5941], ["O", 0.3608, 0.0316, 0.9355], ["O", 0.6898, 0.411, 0.6114], ["O", 0.6293, 0.8889, 0.5728], ["O", 0.4361, 0.8289, 0.7962], ["O", 0.1136, 0.9555, 0.6512], ["O", 0.0854, 0.9186, 0.5175], ["Y", 0.9696, 0.746, 0.5361], ["Y", 0.6594, 0.7042, 0.5471], ["Y", 0.2489, 0.7449, 0.7728], ["O", 0.6988, 0.8878, 0.7834], ["Zr", 0.208, 0.7226, 0.9279], ["Y", 0.7475, 0.518, 0.8467], ["O", 0.4981, 0.3106, 0.7796]]}, "definitions": "The barrier for holes is the channel's valence edge less the insulator's, and that for electrons is the insulator's conduction edge less the channel's. By our own rule, the glass's valence edge passes over one filled level for every 20 anions, which in oxides usually puts it 0.2 to 0.7 eV under the highest, and with nitrogen can put it further. Its conduction edge passes over up to as many empty levels that are spread over fewer than ten atoms.", "run_times": ["r²SCAN and HSE06 on the channel's crystal in our DFT code (8 atoms): 85 s on 16 vCPUs (Intel Xeon).", "melt, quench and vibrations of the glass with PET-MAD, 6 runs (100 atoms): 1,414 to 1,990 s each on 4 vCPUs (AMD EPYC).", "r²SCAN relaxation of the glass in our DFT code, 6 runs (100 atoms): 198 to 527 s each on 16 vCPUs (AMD EPYC, Intel Xeon).", "levels of the glass in our DFT code, once with HSE06 and twice with dielectric-dependent PBE0, 6 runs (100 atoms): 188 to 588 s each on 16 vCPUs (AMD EPYC, Intel Xeon).", "melt and quench of the insulator on the channel with PET-MAD, 10 runs (227 atoms): 833 to 1,449 s each on 16 vCPUs (AMD EPYC).", "r²SCAN relaxation of the stack in our DFT code, 10 runs (227 atoms): 212 to 388 s each on 16 vCPUs (AMD EPYC, Intel Xeon)."]}